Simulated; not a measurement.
{"formula": "Ti2NbSi6", "space_group": "C222", "property": "relaxed structure and formation energy", "method": {"name": "r²SCAN", "program": "dft", "known_error": "On alloys and other crystals with few anions or none in our tests, it missed measured formation enthalpies by 0.05 eV per atom and volumes by 1.5% on average. Its competing phases and elements may have used any of our builds. Put on one zero, their energies agreed within 0.13 meV per atom in nine of ten, but about one magnetic run in fifty ended in another state."}, "notes": ["A learned potential took the relaxation's first steps, and DFT finished it. No distortion of lower symmetry was looked for, except any that an order of spins or orbitals brings, so the crystal may be unstable against one.", "The hull is built from a list of measured and predicted phases of these elements, in the same method. Most of those were relaxed by a learned potential and then loosely by DFT, which in a few left the potential's cell as it was.", "In our tests the cohesive energies of 22 transition metals missed by 0.4 eV per atom on average, and a compound carries its elements' errors in proportion.", "The states at the Fermi level are averaged over about 0.1 eV.", "A label such as Si1 counts that element's sites, in the structure's order.", "The formation energy is relative to ω-Ti (lower in r²SCAN than its usual form), bcc Nb and diamond Si.", "The TiSi₂ in the mixture lies 23 meV per atom below its usual form, which is in space group Fddd (COD 1532210).", "Our list of phases has no other structure of this formula, so none was compared."], "structure": {"cell": {"a": 4.745, "b": 8.186, "c": 6.571}, "sites": [["Ti", "4k", 0.25, 0.25, 0.6672], ["Nb", "2a", 0, 0, 0], ["Si", "4g", 0, 0.3365, 0], ["Si", "8l", 0.237, 0.4193, 0.3358]], "relaxed_in": "r²SCAN", "before_relaxation": {"source": "a calculated one, made by putting other elements into a structure from the Materials Project or the Crystallography Open Database and relaxing it with the learned potential PET-OMat", "space_group": "C222", "cell": {"a": 4.788, "b": 8.249, "c": 6.554}, "sites": [["Ti", "4k", 0.25, 0.25, 0.6685], ["Nb", "2a", 0, 0, 0], ["Si", "4g", 0, 0.3369, 0], ["Si", "8l", 0.2375, 0.4186, 0.3361]]}}, "values": {"formation_energy_eV_per_atom": -0.529, "energy_above_hull_meV_per_atom": 14, "cohesive_energy_eV_per_atom": 5.4, "band_gap_eV": 0.0, "states_at_fermi_level_per_eV_per_atom": 0.28, "unenhanced_sommerfeld_coefficient_mJ_per_K2_per_mol_of_atoms": 0.65, "density_g_per_cm3": 4.65, "volume_Å3_per_atom": 14.18, "magnetic_order": "none", "dimensions_of_bonding": 3, "is_polar": false, "nearest_neighbours_Å": {"Si–Si": 2.53, "Ti–Si": 2.58, "Nb–Si": 2.62}, "neighbours": {"Ti": "10 Si at 2.58 to 2.80 Å, 2 Nb at 3.22 Å and 2 Ti at 3.23 Å", "Nb": "10 Si (4 at 2.62, 4 at 2.72 and 2 at 2.75 Å) and 4 Ti at 3.22 Å", "Si1": "5 Si (2 at 2.57, 1 at 2.68 and 2 at 2.76 Å), 2 Ti at 2.59 Å and 3 Nb (2 at 2.72 and 1 at 2.75 Å)", "Si2": "5 Si at 2.53 to 2.82 Å, 4 Ti at 2.58 to 2.80 Å and 1 Nb at 2.62 Å"}, "lowest_mixture_of_other_formulas": [{"formula": "TiSi2", "space_group": "Cmcm", "share_of_atoms": 0.5, "formation_energy_eV_per_atom": -0.547, "structure_is_from": "the Materials Project"}, {"formula": "TiNb2Si6", "space_group": "C222", "share_of_atoms": 0.5, "formation_energy_eV_per_atom": -0.539, "structure_is_from": "Alexandria"}], "energy_above_that_mixture_meV_per_atom": 14}, "notes_on_the_results": {"notes": ["The relaxed crystal is itself among the listed phases, one from Alexandria.", "No lower state came from starting with parallel or opposed spins."]}, "run_times": {"relaxation_and_ground_state": ["The learned potential PET-MAD, first guess at the structure, which DFT may not use (9 atoms): 15 s on 4 vCPUs (AMD EPYC).", "r²SCAN single point, 8 runs (9 atoms): from 8 s (240 k-points, light settings) to 23 s (240 k-points, spin-polarised, light settings) on 4 vCPUs (AMD EPYC), summing to 2.0 min.", "r²SCAN single point, 4 runs (18 atoms, spin-polarised, light settings): from 11 s (144 k-points) to 13 s (120 k-points) on 16 vCPUs (AMD EPYC), summing to 48 s.", "r²SCAN relaxation, 2 runs (9 atoms): 8 s (320 k-points, 5 steps) and 11 s (756 k-points, 3 steps) on 16 vCPUs (AMD EPYC).", "r²SCAN single point with band energies (9 atoms, 360 k-points, bands at 301 k-points): 12 s on 16 vCPUs (AMD EPYC).", "Together these used 30 vCPU-minutes."]}}